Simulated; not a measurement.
{"formula": "Ti2AlC", "space_group": "P6_3/mmc", "property": "the optical frequencies, with the atoms that move in each", "method": {"name": "lattice dynamics at Γ, starting from the crystal as relaxed in optB86b-vdW", "program": "VASP 6.6.1", "run_in": "optB86b-vdW", "as_run": ["VASP calculated the vibrations at Γ from displacements in optB86b-vdW, for the relaxed crystal."], "in_general": "The harmonic frequencies at the zone centre of the primitive cell are calculated in the ground state's own method and magnetic order, for a metal or an insulator. They leave out the longitudinal shift, anharmonicity and the rest of the zone, so they can't show that a crystal is stable. Against 15 or more crystals' measurements, r²SCAN's and HSE06's highest frequency was typically 2 or 3% off, more if soft. Our DFT code gives the force constants, or VASP the forces on displaced atoms, from which our own scripts take them. The scripts impose the crystal's symmetry and the acoustic sum rule, and find the modes."}, "notes": ["VASP calculated the vibrations at Γ from displacements in optB86b-vdW, for the relaxed crystal."], "values": {"lowest_optical_vibration_at_Γ_in_cm⁻¹": 97, "highest_vibration_at_Γ_without_the_longitudinal_shift_in_cm⁻¹": 651}, "structure": {"cell": {"a": 3.054, "c": 13.67}, "sites": [["Ti", "4f", "1/3", "2/3", 0.5837], ["Al", "2c", "1/3", "2/3", 0.25], ["C", "2a", 0, 0, 0]], "relaxed_in": "optB86b-vdW", "starting_structure": "a calculated one from the Materials Project"}, "notes_on_the_results": {"notes": ["Optical vibrations at Γ in cm⁻¹, each with the element that has the largest share of its kinetic energy: 97 (×2, 89% Ti), 149 (90% Ti), 149 (×2, 95% Al), 177 (×2, 80% Al), 253 (79% Al), 269 (×2, 95% Ti), 270 (×2, 100% Ti), 318 (80% Al), 360 (100% Ti), 396 (79% Ti), 597 (90% C), 604 (90% C), 651 (×2, 89% C), 651 (×2, 89% C).", "Each element's frequency in cm⁻¹, if one of its atoms moved in every primitive cell, all in step, with the other atoms held, as a root mean square over sites and directions: Ti 270, Al 210 and C 601. That leaves out the forces between an atom and its own copies, the nearest 3.1 Å away, so an atom that moved alone could be far faster. The root mean square of all the frequencies at Γ, with the three acoustic ones as zero, is 371 cm⁻¹."]}, "run_times": {"this_calculation": ["VASP, optB86b-vdW forces in one displaced cell for Γ phonons, 5 runs (8 atoms, 1,024 k-points): 1.9 to 5.8 min each on 16 vCPUs (AMD EPYC), summing to 22 min."]}}